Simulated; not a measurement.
{"series": "Core levels after adsorption of the disubstituted silanes, SiH2X2, on β-Si₃N₄(0001) with 6.0 NH₂ and 6.0 NH per nm²", "what_changes": "the group X", "about": "These values are gathered from the members' own records, and the series may have further members that aren't given here. A pair of members is compared in the methods that have both. The methods disagree on it if two put it in opposite orders, each by more than any stated margin, and it's otherwise too close to tell if one is within that margin. Signs are counted likewise. A percentage is null where the mean size is within the margin. Agreement between methods doesn't show that they're right.", "quantities": [{"quantity": "Si 2p3/2 binding energy from the clean face's vacuum level, in eV", "methods_and_checks": ["Plane-wave PAW DFT in VASP 6.6.1, as the difference of total energies with and without a core hole, corrected on a surface for the hole's periodic images. Each functional takes the same structure, which r²SCAN+rVV10 in our DFT code relaxed, mostly from a learned potential's proposal. Each element's binding energies are tied to one measured line, so the functionals' agreement on their size shows little, and it's their changes between members that test them. The runs have a frozen core, and on our test molecules r²SCAN's 2p shifts of Al, Si, P and S were on average 6 to 7% larger than all-electron PySCF's, by up to 0.6 eV, and some metals' were off by as large a share or more. A small shift whose initial- and final-state parts nearly cancel can be off by a larger one. A member with unlike atoms of an element gives the sort that its note names. Unless the quantity names an element, that atom can be of another element from one member to the next, as the one that binds comes first. Outside metals each face has its own zero, its vacuum level, so a change of binding energy between faces includes that of their potentials, and spectra wouldn't show it as it stands. Members can differ in their site and coverage, and their own records have the known errors."], "members": [{"member": "SiH2I2", "note": "2p3/2 of Si in SiH2I2, bonded to 2 H and 2 I, and to N of the surface; its sort is unchecked against measurements", "r²SCAN": 105.23, "HSE06": 105.32, "PBEsol": 105.11}, {"member": "SiH2(NEt2)2", "note": "2p3/2 of Si in SiH2(NEt2)2 (which has no bond to the surface), bonded to 2 H and 2 N; its sort is unchecked against measurements", "r²SCAN": 105.43, "HSE06": 105.47, "PBEsol": 105.34}, {"member": "SiH2(NHtBu)2", "note": "2p3/2 of Si in SiH2(NHtBu)2 (which has no bond to the surface), bonded to 2 H and 2 N; its sort is unchecked against measurements", "r²SCAN": 105.16, "HSE06": 105.19, "PBEsol": 105.08}], "agreement": {"margin": 0.1, "all methods": {"on_each_member's_sign": {"agree": 3, "disagree": 0}, "on_each_pair's_order": {"agree": 2, "disagree": 0, "too_close_to_tell": 1}}, "HSE06 against r²SCAN": {"on_each_member's_sign": {"agree": 3, "disagree": 0}, "on_each_pair's_order": {"agree": 2, "disagree": 0, "too_close_to_tell": 1}, "mean_difference": 0.0533, "mean_absolute_difference_as_percent_of_the_mean_size": 0.1, "mean_absolute_difference_in_changes_between_members_as_percent_of_their_mean_size": 22.2}, "PBEsol against r²SCAN": {"on_each_member's_sign": {"agree": 3, "disagree": 0}, "on_each_pair's_order": {"agree": 2, "disagree": 0, "too_close_to_tell": 1}, "mean_difference": -0.0967, "mean_absolute_difference_as_percent_of_the_mean_size": 0.1, "mean_absolute_difference_in_changes_between_members_as_percent_of_their_mean_size": 14.8}}}, {"quantity": "shift of the named atom's line from the free molecule's, in eV", "methods_and_checks": ["Plane-wave PAW DFT in VASP 6.6.1, as the difference of total energies with and without a core hole, corrected on a surface for the hole's periodic images. Each functional takes the same structure, which r²SCAN+rVV10 in our DFT code relaxed, mostly from a learned potential's proposal. Each element's binding energies are tied to one measured line, so the functionals' agreement on their size shows little, and it's their changes between members that test them. The runs have a frozen core, and on our test molecules r²SCAN's 2p shifts of Al, Si, P and S were on average 6 to 7% larger than all-electron PySCF's, by up to 0.6 eV, and some metals' were off by as large a share or more. A small shift whose initial- and final-state parts nearly cancel can be off by a larger one. A member with unlike atoms of an element gives the sort that its note names. Unless the quantity names an element, that atom can be of another element from one member to the next, as the one that binds comes first. Outside metals each face has its own zero, its vacuum level, so a change of binding energy between faces includes that of their potentials, and spectra wouldn't show it as it stands. Members can differ in their site and coverage, and their own records have the known errors."], "members": [{"member": "SiH2I2", "note": "2p3/2 of Si in SiH2I2, bonded to 2 H and 2 I, and to N of the surface; counted from free SiH2I2's Si bonded to 2 H and 2 I; its sort is unchecked against measurements", "r²SCAN": -2.79, "HSE06": -2.75, "PBEsol": -2.85}, {"member": "SiH2(NEt2)2", "note": "2p3/2 of Si in SiH2(NEt2)2 (which has no bond to the surface), bonded to 2 H and 2 N; counted from free SiH2(NEt2)2's Si bonded to 2 H and 2 N; its sort is unchecked against measurements", "r²SCAN": -0.69, "HSE06": -0.69, "PBEsol": -0.72}, {"member": "SiH2(NHtBu)2", "note": "2p3/2 of Si in SiH2(NHtBu)2 (which has no bond to the surface), bonded to 2 H and 2 N; counted from free SiH2(NHtBu)2's Si bonded to 2 H and 2 N; its sort is unchecked against measurements", "r²SCAN": -1.11, "HSE06": -1.12, "PBEsol": -1.13}], "agreement": {"margin": 0.1, "all methods": {"on_each_member's_sign": {"agree": 3, "disagree": 0}, "on_each_pair's_order": {"agree": 3, "disagree": 0}}, "HSE06 against r²SCAN": {"on_each_member's_sign": {"agree": 3, "disagree": 0}, "on_each_pair's_order": {"agree": 3, "disagree": 0}, "mean_difference": 0.01, "mean_absolute_difference_as_percent_of_the_mean_size": 1.1, "mean_absolute_difference_in_changes_between_members_as_percent_of_their_mean_size": 2.4}, "PBEsol against r²SCAN": {"on_each_member's_sign": {"agree": 3, "disagree": 0}, "on_each_pair's_order": {"agree": 3, "disagree": 0}, "mean_difference": -0.0367, "mean_absolute_difference_as_percent_of_the_mean_size": 2.4, "mean_absolute_difference_in_changes_between_members_as_percent_of_their_mean_size": 1.9}}}, {"quantity": "N 1s binding energy from the clean face's vacuum level, in eV", "methods_and_checks": ["Plane-wave PAW DFT in VASP 6.6.1, as the difference of total energies with and without a core hole, corrected on a surface for the hole's periodic images. Each functional takes the same structure, which r²SCAN+rVV10 in our DFT code relaxed, mostly from a learned potential's proposal. Each element's binding energies are tied to one measured line, so the functionals' agreement on their size shows little, and it's their changes between members that test them. The runs have a frozen core, and on our test molecules r²SCAN's 2p shifts of Al, Si, P and S were on average 6 to 7% larger than all-electron PySCF's, by up to 0.6 eV, and some metals' were off by as large a share or more. A small shift whose initial- and final-state parts nearly cancel can be off by a larger one. A member with unlike atoms of an element gives the sort that its note names. Unless the quantity names an element, that atom can be of another element from one member to the next, as the one that binds comes first. Outside metals each face has its own zero, its vacuum level, so a change of binding energy between faces includes that of their potentials, and spectra wouldn't show it as it stands. Members can differ in their site and coverage, and their own records have the known errors."], "members": [{"member": "SiH2(NEt2)2", "note": "1s of N in SiH2(NEt2)2 (which has no bond to the surface), bonded to 2 C and Si; its sort is unchecked against measurements", "r²SCAN": 402.72, "HSE06": 402.74, "PBEsol": 402.85}, {"member": "SiH2(NHtBu)2", "note": "1s of N in SiH2(NHtBu)2 (which has no bond to the surface), bonded to H, C and Si; its sort is unchecked against measurements", "r²SCAN": 402.19, "HSE06": 402.2, "PBEsol": 402.26}], "agreement": {"margin": 0.1, "all methods": {"on_each_member's_sign": {"agree": 2, "disagree": 0}, "on_each_pair's_order": {"agree": 1, "disagree": 0}}, "HSE06 against r²SCAN": {"on_each_member's_sign": {"agree": 2, "disagree": 0}, "on_each_pair's_order": {"agree": 1, "disagree": 0}, "mean_difference": 0.015, "mean_absolute_difference_as_percent_of_the_mean_size": 0.0, "mean_absolute_difference_in_changes_between_members_as_percent_of_their_mean_size": 1.9}, "PBEsol against r²SCAN": {"on_each_member's_sign": {"agree": 2, "disagree": 0}, "on_each_pair's_order": {"agree": 1, "disagree": 0}, "mean_difference": 0.1, "mean_absolute_difference_as_percent_of_the_mean_size": 0.0, "mean_absolute_difference_in_changes_between_members_as_percent_of_their_mean_size": 11.3}}}, {"quantity": "C 1s binding energy from the clean face's vacuum level, in eV", "methods_and_checks": ["Plane-wave PAW DFT in VASP 6.6.1, as the difference of total energies with and without a core hole, corrected on a surface for the hole's periodic images. Each functional takes the same structure, which r²SCAN+rVV10 in our DFT code relaxed, mostly from a learned potential's proposal. Each element's binding energies are tied to one measured line, so the functionals' agreement on their size shows little, and it's their changes between members that test them. The runs have a frozen core, and on our test molecules r²SCAN's 2p shifts of Al, Si, P and S were on average 6 to 7% larger than all-electron PySCF's, by up to 0.6 eV, and some metals' were off by as large a share or more. A small shift whose initial- and final-state parts nearly cancel can be off by a larger one. A member with unlike atoms of an element gives the sort that its note names. Unless the quantity names an element, that atom can be of another element from one member to the next, as the one that binds comes first. Outside metals each face has its own zero, its vacuum level, so a change of binding energy between faces includes that of their potentials, and spectra wouldn't show it as it stands. Members can differ in their site and coverage, and their own records have the known errors."], "members": [{"member": "SiH2(NEt2)2", "note": "1s of C in SiH2(NEt2)2 (which has no bond to the surface), bonded to 2 H, N and C; its sort is unchecked against measurements", "r²SCAN": 290.04, "HSE06": 290.07, "PBEsol": 290.01}, {"member": "SiH2(NHtBu)2", "note": "1s of C in SiH2(NHtBu)2 (which has no bond to the surface), bonded to N and 3 C; its sort is unchecked against measurements", "r²SCAN": 290.32, "HSE06": 290.38, "PBEsol": 290.39}], "agreement": {"margin": 0.1, "all methods": {"on_each_member's_sign": {"agree": 2, "disagree": 0}, "on_each_pair's_order": {"agree": 1, "disagree": 0}}, "HSE06 against r²SCAN": {"on_each_member's_sign": {"agree": 2, "disagree": 0}, "on_each_pair's_order": {"agree": 1, "disagree": 0}, "mean_difference": 0.045, "mean_absolute_difference_as_percent_of_the_mean_size": 0.0, "mean_absolute_difference_in_changes_between_members_as_percent_of_their_mean_size": 10.7}, "PBEsol against r²SCAN": {"on_each_member's_sign": {"agree": 2, "disagree": 0}, "on_each_pair's_order": {"agree": 1, "disagree": 0}, "mean_difference": 0.02, "mean_absolute_difference_as_percent_of_the_mean_size": 0.0, "mean_absolute_difference_in_changes_between_members_as_percent_of_their_mean_size": 35.7}}}]}